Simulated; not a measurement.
{"fragment": "IrOCp", "formula": "IrC5H5O", "abbreviations": {"Cp": "cyclopentadienyl, C5H5"}, "face": "Ir(211)", "about": "Part of a network of reactions for the thermal atomic layer deposition of Ir on itself. The slab was cut from the crystal at rev-vdW-DF2's lattice (a = 3.859 Å), and is 8.5 Å thick, with its lowest 50% of atoms held. It has (111) terraces three atoms wide, between (100) steps. In rev-vdW-DF2's tests of this slab with Cl, CO and an adatom, a finer k-mesh than the energies' moved an energy of adsorption by up to 0.008 eV (0.4%), a wider cell (where the site was the same) by 0.009 eV (0.5%), and more held layers by 0.02 eV (1.2%), where the percentages are of those energies' mean size.", "method": "Plane-wave PAW DFT. rev-vdW-DF2 made the structures and vibrations, from starts that learned potentials proposed, and r²SCAN+rVV10, optB88-vdW and RPBE are single points on those structures. optB88-vdW is close kin to rev-vdW-DF2, so their agreement shows little, and RPBE has no dispersion, so it binds large fragments too weakly. A star marks what is adsorbed. Each fragment is alone in its cell on a clean face, where a film that grows is crowded and rough. Energies are electronic, with no zero-point energy unless they say so. The slab is Ir72, with its lowest 36 atoms held, in a cell of 1.09 nm² by 25 Å, with a dipole correction. Its k-mesh is 2×2 shifted for structures and 3×3 shifted for energies, which are extrapolated from a Gaussian smearing of 0.2 eV. Each energy had a search for lower electronic states. rev-vdW-DF2's also tested for a magnet, and the other methods have spin only where it found one. Free molecules and solids were relaxed in rev-vdW-DF2 too, in cells and meshes of their own, and each method has one cutoff for them and the slab. Atoms count as bonded within 1.22 times the sum of their covalent radii plus 0.1 Å, and hollows of different stacking aren't told apart. Wavenumbers are with the slab held still, so by the reduced mass the stretch of a bond to one of its atoms is too low, by up to about half where that atom is much the lighter.", "search": "The learned potential PET-MAD relaxed 112 starts, which were made by docking it at random sites. It then tried 96 changes to the lowest. Another learned potential relaxed 144 more starts. DFT relaxed 5 of the proposed structures.", "known_errors": ["Against 9 binding energies of H, O and small molecules on Ru, Rh and Ir, derived from measurements, the mean absolute error was 0.33 eV (29% of the mean size) in rev-vdW-DF2, 0.49 (43%) in r²SCAN+rVV10, 0.33 (29%) in optB88-vdW and 0.29 (25%) in RPBE. In rev-vdW-DF2, all of them were too strong. RPBE's error is mostly that of NH₃ and two alkanes, which it binds too weakly or not at all. In rev-vdW-DF2, 7 differences between them of over 0.2 eV (0.61 on average) were 25% off, and 100% had the right sign. So rev-vdW-DF2 missed our pass mark (0.2 eV and 25%, with differences under 50% off and 85% right in sign). Trends between faces are barely tested. No measured case had a halogen, a precursor or a large ligand, or was on Mo or a compound.", "In all 26 whole reactions that were checked against tabulated enthalpies (of metal halides, carbonyls and RuO₄), all four methods put the way from the gaseous precursor to the film too far uphill, by a mean 1.6 to 1.9 eV a molecule (47% to 57% of the mean size). Their spread doesn't show this error, and how it's shared among the steps is unknown.", "A random 75 early fragments were searched again, about three times as hard and from another seed. In rev-vdW-DF2 that found a state over 0.1 eV lower (3% of a mean formation energy) in 6 of them, by at most 0.8 eV. The larger ones among them had had about 50 to 65 starts on PET-MAD, where later ones have 112."], "first_starts_that_became_something_else_on_PET-MAD": {"IrO(cyclo[CCHCHCHCH])* + H*": 5, "Ir(Cp)* + O*": 2, "IrO(CHCHCHCHCH)*": 1}, "formation_energy_eV": {"reaction": "Ir(solid) + 5 CH4(g) + H2O(g) → IrO(Cp)* + 8.5 H2(g)", "rev-vdW-DF2": 4.38, "r²SCAN+rVV10": 4.77, "optB88-vdW": 4.43, "RPBE": 6.41, "range": "2.03 eV, 41% of their mean size (0.39 eV without RPBE)", "signs": "agree"}, "in_rev-vdW-DF2": {"bonded": "Ir to 5 Ir; C to 1 Ir (×4); O to 1 Ir", "bonds_to_the_slab_Å": {"Ir1–Ir(s)": [2.56, 2.56, 2.68, 2.69, 2.69], "C2–Ir(s)": [2.25], "C4–Ir(s)": [2.21], "C6–Ir(s)": [2.21], "C8–Ir(s)": [2.25], "O12–Ir(s)": [2.03]}, "own_bonds_Å": {"C2–C4": 1.43, "C4–C6": 1.49, "C6–C8": 1.43, "Ir1–C10": 2.12, "C2–C10": 1.48, "C8–C10": 1.48, "Ir1–O12": 1.89}, "bader_charge_e": -0.35, "bader_charges_e": {"Ir1": 0.47, "C2": -0.08, "C4": -0.08, "C6": -0.08, "C8": -0.08, "C10": -0.11, "O12": -0.75}, "work_function_eV": {"clean": 5.53, "with_it": 4.6}, "d_band_centre_of_the_bonded_atoms_when_clean_eV": -2.1, "largest_move_of_a_slab_atom_Å": 0.2, "wavenumbers_cm-1": "96 104 131 134 140 147 158 331 364 377 398 580 611 622 758 761 797 798 832 897 898 922 944 965 1027 1042 1225 1257 1288 1333 1363 3042 3094 3102 3113 3116", "poses_and_their_eV_above_it_on_the_structures_mesh": [["Ir to 5 Ir; C to 1 Ir (×4); O to 1 Ir", 0.0], ["Ir to 5 Ir; C to 1 Ir (×3); O to 2 Ir", 0.18], ["Ir to 3 Ir; C to 1 Ir (×4); O to 1 Ir", 0.2], ["Ir to 5 Ir; C to 1 Ir (×3); O to 2 Ir", 0.26]], "structure_Å": "Ir1 0.00 0.00 0.70; C2 -2.10 -0.70 2.38; H3 -2.71 0.11 2.79; C4 -2.60 -2.01 2.04; H5 -3.62 -2.34 2.22; C6 -1.45 -2.95 2.04; H7 -1.57 -4.02 2.22; C8 -0.27 -2.20 2.38; H9 0.65 -2.63 2.79; C10 -0.64 -0.78 2.57; H11 -0.14 -0.18 3.35; O12 1.11 1.36 1.40; Ir(s) -1.05 0.97 -1.42; Ir(s) 1.16 -0.84 -1.42; Ir(s) 1.50 1.84 -0.54; Ir(s) -2.49 -0.85 0.17; Ir(s) -0.33 -2.61 0.17"}, "doubts": ["Some of these results are doubtful; see the notes after them."], "notes_on_the_results": {"doubts": ["It has a ring that lies on the slab, and holds its Ir by only one carbon, so it's well on the way to splitting.", "In DFT 1 of its 5 starts didn't stay whole, and the lowest of those became IrO* + (Cp)*, so this minimum may be a high and short-lived one, whose energy is no guide to how strongly the face binds it."]}, "run_times": ["a search for a fragment's poses with the learned potential PET-MAD (84 atoms): 723 s on 16 vCPUs (AMD EPYC).", "relaxations with a learned potential, and not DFT (84 atoms): 23 s on one shared H100.", "rev-vdW-DF2 relaxation of a slab, 6 runs (72 to 84 atoms): 37 to 499 s each on 16 vCPUs (AMD EPYC, Intel Xeon).", "rev-vdW-DF2 single point on a slab, with a search for lower electronic states, 3 runs (72 to 84 atoms): 23 to 428 s each on 16 vCPUs (AMD EPYC, Intel Xeon).", "r²SCAN+rVV10 single point on a slab, with a search for lower electronic states, 2 runs (72 to 84 atoms): 120 to 220 s each on 16 vCPUs (AMD EPYC).", "optB88-vdW single point on a slab, with a search for lower electronic states, 2 runs (72 to 84 atoms): 48 to 191 s each on 16 vCPUs (AMD EPYC).", "RPBE single point on a slab, with a search for lower electronic states, 2 runs (72 to 84 atoms): 37 to 102 s each on 16 vCPUs (AMD EPYC, Intel Xeon).", "rev-vdW-DF2 force constants of an adsorbate by finite differences in the DFT code, 2 runs (84 atoms): 969 to 992 s each on 16 vCPUs (Intel Xeon)."]}